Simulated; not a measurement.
{"formula": "Ba2TiSnO6", "space_group": "Fm-3m", "property": "Mössbauer parameters", "of": {"nucleus": "119Sn"}, "method": {"name": "r²SCAN", "program": "dft", "known_error": "In our tests its isomer shifts missed 27 measured ones by 0.12 mm/s on average, and its splittings were typically a quarter off, and too large for tin(II)."}, "notes": ["The parameters are for atoms at rest. Velocities are for the γ ray of 23.87 keV.", "The isomer shift is against CaSnO₃ or SnO₂, from the density at the nucleus by a straight line that is fitted to the measured shifts of 27 sites. How well it ranks similar crystals hasn't been tested.", "The values leave out spin–orbit coupling.", "The remaining notes are on the crystal's structure and ground state.", "In a wide-gap oxide of Ti, V, Nb, Ta, Mo or W, the gap in r²SCAN is typically 0 to 15% below the measured edge of absorption, by our tests."], "values": {"sites": {"Sn": {"isomer_shift_mm_per_s": 0.09, "quadrupole_splitting_mm_per_s": 0}}}, "structure": {"cell": {"a": 8.124}, "sites": [["Ba", "8c", 0.25, 0.25, 0.25], ["Ti", "4a", 0, 0, 0], ["Sn", "4b", 0.5, 0.5, 0.5], ["O", "24e", 0.2441, 0, 0]], "relaxed_in": "r²SCAN", "starting_structure": "a calculated one from the Alexandria database"}, "ground_state": {"method": "r²SCAN", "program": "dft", "energy_above_hull_meV_per_atom": 0, "magnetic_order": "none"}, "notes_on_the_results": {"notes": ["By Löwdin's projections, Sn's valence shell holds 0.76 s and 1.52 p electrons. These counts move charge from anions to cations, so they compare only between sites with like neighbours, and to about 0.03 electron. In a few test crystals an s electron was worth about +3.6 mm/s of shift, and a p electron −0.4."]}, "run_times": {"this_property": ["r²SCAN single point with electric field gradients (10 atoms, 7×7×7 k-mesh): 6 s on 4 vCPUs (AMD EPYC).", "r²SCAN single point (10 atoms, 7×7×7 k-mesh): 7 s on 4 vCPUs (AMD EPYC).", "Together these used 52 vCPU-seconds."]}}